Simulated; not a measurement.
{"formula": "Rb4Cd3Cl10", "space_group": "I4/mmm", "property": "band gap", "method": {"name": "HSE06, without phonons or spin–orbit coupling, but for the values that name the coupling", "program": "dft", "known_error": "In our tests on 31 oxides and halides of Zn, Cd, Ga, In, Ge, Sn or Sb, HSE06's gap was nearly always narrower than the measured one, by 0.55 eV on average."}, "notes": ["Coordinates of k are in the reciprocal axes of the conventional cell."], "structure": {"cell": {"a": 5.178, "c": 36.59}, "sites": [["Rb", "4e", 0, 0, 0.3006], ["Rb", "4e", 0, 0, 0.4316], ["Cd", "2a", 0, 0, 0], ["Cd", "4e", 0, 0, 0.1428], ["Cl", "4c", 0, 0.5, 0], ["Cl", "4e", 0, 0, 0.0707], ["Cl", "4e", 0, 0, 0.2127], ["Cl", "8g", 0, 0.5, 0.1384]], "relaxed_in": "r²SCAN+rVV10", "starting_structure": "a calculated one from the Alexandria database"}, "values": {"band_gap_eV": 3.58, "gap_type": "indirect", "valence_top_at": "zone-boundary point k = (0.5, 0.5, 0.5)", "conduction_bottom_at": "Γ", "least_direct_gap_eV": 4.32, "least_direct_gap_at": "Γ", "band_gap_with_spin_orbit_eV": 3.58}, "ground_state": {"method": "r²SCAN+rVV10", "program": "dft", "energy_above_hull_meV_per_atom": 17, "band_gap_eV": 2.89, "magnetic_order": "none"}, "notes_on_the_results": {"notes": ["Spin–orbit coupling doesn't change the gap in r²SCAN on this structure, and so is taken not to change HSE06's."]}, "run_times": {"this_property": ["HSE06 single point with band energies (17 atoms, 25 k-points, bands at 5 k-points): 33 s on 16 vCPUs (Intel Xeon).", "r²SCAN single point, 2 runs (17 atoms): 6 s (25 k-points) and 11 s (81 k-points) on 4 vCPUs (AMD EPYC).", "r²SCAN single point with band energies (17 atoms, 25 k-points, bands at 30 k-points): 8 s on 16 vCPUs (AMD EPYC).", "r²SCAN single point with band energies (17 atoms, 25 k-points, bands at 12 k-points): 12 s on 4 vCPUs (AMD EPYC).", "r²SCAN+SOC single point with band energies (17 atoms, 25 k-points, with a search for the band edges over many further k-points): 17 s on 16 vCPUs (Intel Xeon).", "Together these used 17 vCPU-minutes.", "Of these, the runs added for a study of the band edges with spin–orbit coupling (methods run: r²SCAN, r²SCAN+SOC) used 8.6 vCPU-minutes.", "A calculation may also rest on runs that weren't added for it."]}}